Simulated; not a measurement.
{"formula": "YC2", "space_group": "C2/m", "property": "shifts of the vibrations at Γ with pressure", "method": {"name": "harmonic modes at Γ, from force constants by perturbation theory in r²SCAN, in cells with 2% less and more volume, with the shape and atoms relaxed", "program": "The DFT code, with our own scripts for the modes and their slopes", "known_error": "In our only test on a metal, Sb, the slope was nearly twice the measured one, while in 14 insulators without moments, half of 62 measured slopes, all under 10 cm⁻¹ per GPa, were met within 0.4."}, "notes": ["A Grüneisen parameter is −d ln ν/d ln V, and a slope is that times the frequency over the bulk modulus, both at zero pressure and 0 K.", "In our tests, two codes' Grüneisen parameters differed by up to 0.15 for lines above 170 cm⁻¹, and mostly by up to 0.4 for those from 90 to 150, and none under 90 was compared. For a line near 90 cm⁻¹ that pressure softens fast, they were −5.9 and −4.4.", "In our tests on 20 non-magnetic metals in r²SCAN, 1.5 times the k-points along each axis changed the highest line's Grüneisen parameter by 3% or less in 18, and by 10 and 14% in the other two.", "The cell's angles change too, so the axes' changes needn't add up to the volume's.", "The k-points can move a metal's low modes far: in our tests a denser mesh raised one by half in one metal, and made a large imaginary one real in another."], "caution": "Some of these results are doubtful; see the notes after them.", "values": {"highest_mode_slope_cm-1_per_GPa": 1.6, "highest_mode_gruneisen_parameter": 0.11, "least_gruneisen_parameter_of_modes_from_50_cm-1": 0.0, "modes": [{"frequency_cm-1": 143, "symmetry": "Bg", "allowed_in": "Raman", "gruneisen_parameter": 0.0, "slope_cm-1_per_GPa": 0.0, "kinetic_energy_and_motion": "Y 93%"}, {"frequency_cm-1": 157, "symmetry": "Ag", "allowed_in": "Raman", "gruneisen_parameter": 0.6, "slope_cm-1_per_GPa": 0.7, "kinetic_energy_and_motion": "Y 95%"}, {"frequency_cm-1": 202, "symmetry": "Ag", "allowed_in": "Raman", "gruneisen_parameter": 1.11, "slope_cm-1_per_GPa": 1.9, "kinetic_energy_and_motion": "Y 99%"}, {"frequency_cm-1": 212, "symmetry": "Au", "allowed_in": "infrared", "gruneisen_parameter": 2.17, "slope_cm-1_per_GPa": 3.9, "kinetic_energy_and_motion": "C 85%, Y 15%; shifts C₄ groups"}, {"frequency_cm-1": 245, "symmetry": "Bu", "allowed_in": "infrared", "gruneisen_parameter": 1.09, "slope_cm-1_per_GPa": 2.2, "kinetic_energy_and_motion": "C 81%, Y 19%; shifts C₄ groups"}, {"frequency_cm-1": 330, "symmetry": "Bu", "allowed_in": "infrared", "gruneisen_parameter": 2.26, "slope_cm-1_per_GPa": 6.3, "kinetic_energy_and_motion": "C 80%, Y 20%; shifts C₄ groups"}, {"frequency_cm-1": 348, "symmetry": "Bg", "allowed_in": "Raman", "gruneisen_parameter": 0.8, "slope_cm-1_per_GPa": 2.3, "kinetic_energy_and_motion": "C 95%; turns C₄ groups"}, {"frequency_cm-1": 361, "symmetry": "Ag", "allowed_in": "Raman", "gruneisen_parameter": 1.68, "slope_cm-1_per_GPa": 5.1, "kinetic_energy_and_motion": "C 95%; turns C₄ groups"}, {"frequency_cm-1": 434, "symmetry": "Bg", "allowed_in": "Raman", "gruneisen_parameter": 0.74, "slope_cm-1_per_GPa": 2.7, "kinetic_energy_and_motion": "C 98%; turns C₄ groups"}, {"frequency_cm-1": 436, "symmetry": "Bu", "allowed_in": "infrared", "gruneisen_parameter": 0.67, "slope_cm-1_per_GPa": 2.5, "kinetic_energy_and_motion": "C 97%; bends C₄ groups"}, {"frequency_cm-1": 454, "symmetry": "Au", "allowed_in": "infrared", "gruneisen_parameter": 1.18, "slope_cm-1_per_GPa": 4.5, "kinetic_energy_and_motion": "C 94%; bends C₄ groups"}, {"frequency_cm-1": 493, "symmetry": "Ag", "allowed_in": "Raman", "gruneisen_parameter": 1.05, "slope_cm-1_per_GPa": 4.3, "kinetic_energy_and_motion": "C 99%; bends C₄ groups"}, {"frequency_cm-1": 918, "symmetry": "Ag", "allowed_in": "Raman", "gruneisen_parameter": 0.48, "slope_cm-1_per_GPa": 3.7, "kinetic_energy_and_motion": "C 100%; stretches C–C"}, {"frequency_cm-1": 1197, "symmetry": "Bu", "allowed_in": "infrared", "gruneisen_parameter": 0.42, "slope_cm-1_per_GPa": 4.3, "kinetic_energy_and_motion": "C 100%; stretches C–C"}, {"frequency_cm-1": 1756, "symmetry": "Ag", "allowed_in": "Raman", "gruneisen_parameter": 0.11, "slope_cm-1_per_GPa": 1.6, "kinetic_energy_and_motion": "C 100%; stretches C–C"}], "bulk_modulus_GPa": 119, "percent_change_of_axes_for_1_percent_of_volume": {"a": 0.38, "b": 0.35, "c": 0.27}}, "structure": {"cell": {"a": 5.167, "b": 5.081, "c": 6.133, "beta": 100.17}, "sites": [["Y", "4i", 0.206, 0, 0.2999], ["C", "4i", 0.2867, 0, 0.6914], ["C", "4i", 0.4077, 0, 0.9105]], "relaxed_in": "r²SCAN", "starting_structure": "a calculated one from the Open Quantum Materials Database"}, "ground_state": {"method": "r²SCAN", "program": "dft", "energy_above_hull_meV_per_atom": 33, "magnetic_order": "none"}, "notes_on_the_results": {"notes": ["If it's really a metal, free electrons largely hide the infrared lines.", "A separate calculation of its harmonic spectrum, by frozen waves, found no imaginary mode at its own wavevectors."]}, "run_times": {"this_property": ["r²SCAN relaxation in a fixed cell, 9 runs (6 atoms, 1,176 k-points): from 8 s (1 step) to 24 s (6 steps) on 16 vCPUs (Intel Xeon), summing to 2.0 min.", "r²SCAN DFPT Γ-point phonons with their ground state, 3 runs (6 atoms, 1,176 k-points): 2.2 to 5.3 min each on 16 vCPUs, summing to 12 min.", "Together these used 3.7 vCPU-hours."]}}